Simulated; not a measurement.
{"formula": "DyMnO3", "space_group": "Pnma", "property": "Raman spectrum", "method": {"name": "harmonic modes at Γ, from force constants by displacements in r²SCAN+U", "program": "Our DFT code, with our own scripts for the modes and their symmetries", "known_error": "In our tests on 11 magnets with a gap, ten of them with a U, half of 62 measured Raman lines were met within 1.2%, and nine in ten within 3.8%."}, "notes": ["Only a few kinds of bond are examined in naming a mode's motion, so it may also stretch others.", "Scattering by magnons is left out.", "Our tests of these vibrations against measurement had no crystal with a partly filled 4f shell in the core.", "The remaining notes are on the crystal's structure and ground state.", "Dy is calculated as trivalent, with its 4f electrons held in the core, so their moment and levels are left out. Its PAW file is pslibrary's, regenerated with an added f projector that was set by agreement with VASP.", "In our tests on oxides, the gap in r²SCAN with a U missed measured ones by 0.5 eV on average, and was about as often too wide as too narrow.", "r²SCAN+U can choose the wrong magnetic order, or give one to a crystal that really has none."], "values": {"lines_allowed_by_symmetry": 24, "strongest_line_cm-1": null, "strongest_line_percent_of_area": null, "strongest_line_efficiency_1e-9_per_cm_per_sr": null, "total_efficiency_1e-9_per_cm_per_sr": null, "lines": [{"frequency_cm-1": 113, "symmetry": "Ag", "kinetic_energy_and_motion": "Dy 97%"}, {"frequency_cm-1": 113, "symmetry": "B2g", "kinetic_energy_and_motion": "Dy 98%"}, {"frequency_cm-1": 131, "symmetry": "B3g", "kinetic_energy_and_motion": "Dy 97%"}, {"frequency_cm-1": 139, "symmetry": "Ag", "kinetic_energy_and_motion": "Dy 95%"}, {"frequency_cm-1": 151, "symmetry": "B1g", "kinetic_energy_and_motion": "Dy 92%"}, {"frequency_cm-1": 166, "symmetry": "B2g", "kinetic_energy_and_motion": "Dy 99%"}, {"frequency_cm-1": 273, "symmetry": "B1g", "kinetic_energy_and_motion": "O 97%"}, {"frequency_cm-1": 288, "symmetry": "Ag", "kinetic_energy_and_motion": "O 95%"}, {"frequency_cm-1": 324, "symmetry": "B2g", "kinetic_energy_and_motion": "O 98%"}, {"frequency_cm-1": 325, "symmetry": "Ag", "kinetic_energy_and_motion": "O 99%"}, {"frequency_cm-1": 325, "symmetry": "B3g", "kinetic_energy_and_motion": "O 97%"}, {"frequency_cm-1": 340, "symmetry": "B2g", "kinetic_energy_and_motion": "O 99%"}, {"frequency_cm-1": 342, "symmetry": "B1g", "kinetic_energy_and_motion": "O 98%"}, {"frequency_cm-1": 361, "symmetry": "B3g", "kinetic_energy_and_motion": "O 99%; stretches Mn–O"}, {"frequency_cm-1": 389, "symmetry": "Ag", "kinetic_energy_and_motion": "O 98%"}, {"frequency_cm-1": 453, "symmetry": "B3g", "kinetic_energy_and_motion": "O 100%"}, {"frequency_cm-1": 465, "symmetry": "B1g", "kinetic_energy_and_motion": "O 100%; stretches Mn–O"}, {"frequency_cm-1": 469, "symmetry": "B2g", "kinetic_energy_and_motion": "O 100%"}, {"frequency_cm-1": 486, "symmetry": "Ag", "kinetic_energy_and_motion": "O 100%; stretches Mn–O"}, {"frequency_cm-1": 511, "symmetry": "Ag", "kinetic_energy_and_motion": "O 100%"}, {"frequency_cm-1": 533, "symmetry": "B2g", "kinetic_energy_and_motion": "O 100%"}, {"frequency_cm-1": 585, "symmetry": "B2g", "kinetic_energy_and_motion": "O 100%; stretches Mn–O"}, {"frequency_cm-1": 596, "symmetry": "B3g", "kinetic_energy_and_motion": "O 100%; stretches Mn–O"}, {"frequency_cm-1": 625, "symmetry": "B1g", "kinetic_energy_and_motion": "O 98%; stretches Mn–O"}], "optical_modes_by_where_symmetry_allows_them": {"Raman": "7Ag + 5B1g + 7B2g + 5B3g", "infrared": "9B1u + 7B2u + 9B3u", "neither Raman nor infrared": "8Au"}}, "structure": {"cell": {"a": 5.83, "b": 7.379, "c": 5.264}, "sites": [["Dy", "4c", 0.0841, 0.25, 0.4814], ["Mn", "4a", 0, 0, 0], ["O", "4c", 0.4609, 0.25, 0.6152], ["O", "8d", 0.1733, 0.5546, 0.7014]], "relaxed_in": "r²SCAN+U (U = 1.7 eV on Mn)", "starting_structure": "a measured one from the Crystallography Open Database"}, "ground_state": {"method": "r²SCAN+U", "program": "our DFT code", "energy_above_hull_meV_per_atom": 0, "magnetic_order_without_4f_moments": "ferromagnetic"}, "notes_on_the_results": {"notes": ["The lines' areas aren't calculated. Our DFT code gives a magnet's only in a GGA, and in PBEsol without a U this one has no gap, or almost none.", "A separate calculation of its harmonic spectrum, by frozen waves, found no imaginary mode at its own wavevectors.", "The remaining notes are on the crystal's structure and ground state.", "The gap depends on the magnetic order: on the k-points of the final runs in r²SCAN+U, an order with opposed spins at +4.0 meV per Mn has a gap about 0.9 eV wider than the given order's."]}, "run_times": {"this_property": ["Our DFT code, r²SCAN+U finite-difference Γ-point phonons with their ground state (20 atoms, 180 k-points, spin-polarised): 20 min on 16 vCPUs (Intel Xeon).", "Our DFT code, PBEsol single point (20 atoms, 54 k-points, spin-polarised): 38 s on 4 vCPUs (Intel Xeon).", "Together these used 5.4 vCPU-hours."]}}